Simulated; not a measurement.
{"formula": "Ba6Co6O16F", "space_group": "Cm", "property": "band gap", "method": {"name": "HSE06, without phonons or spin–orbit coupling", "program": "dft", "known_error": "In our tests on 44 magnetic insulators of 3d metals, HSE06 missed the measured gap, mostly an edge of absorption, by 0.7 eV on average, and was usually too wide."}, "notes": ["Whether the gap is direct is judged in the zone of the magnetic cell, which is twice as large as the crystal's primitive cell and folds its bands.", "The remaining notes are on the crystal's structure and ground state.", "r²SCAN+U can choose the wrong magnetic order, or give one to a crystal that really has none.", "With a U, an order of the d orbitals can distort a crystal far more than it really does."], "caution": "The crystal's structure or ground state is in some doubt; see the notes after the results.", "values": {"band_gap_eV": 1.93, "gap_type": "indirect", "least_direct_gap_eV": 2.0, "sizes_of_the_largest_moments_within_atomic_spheres_μB": {"Co": 2.79, "O": 0.24}}, "structure": {"cell": {"a": 9.903, "b": 5.689, "c": 14.287, "beta": 90.98}, "sites": [["Ba", "2a", 0, 0, 0], ["Ba", "2a", 0.001, 0, 0.678], ["Ba", "2a", 0.0016, 0, 0.3742], ["Ba", "2a", 0.3205, 0, 0.1887], ["Ba", "2a", 0.6649, 0, 0.5333], ["Ba", "2a", 0.6692, 0, 0.8343], ["Co", "2a", 0.3285, 0, 0.6005], ["Co", "2a", 0.331, 0, 0.944], ["Co", "2a", 0.3338, 0, 0.4284], ["Co", "2a", 0.335, 0, 0.7714], ["Co", "2a", 0.668, 0, 0.0675], ["Co", "2a", 0.6725, 0, 0.2997], ["O", "2a", 0.1708, 0, 0.532], ["O", "2a", 0.1889, 0, 0.8544], ["O", "2a", 0.4818, 0, 0.6869], ["O", "2a", 0.4926, 0, 0.0315], ["O", "2a", 0.5044, 0, 0.3401], ["O", "2a", 0.7413, 0, 0.1823], ["O", "4b", 0.252, 0.2378, 0.013], ["O", "4b", 0.2534, 0.2347, 0.3522], ["O", "4b", 0.2621, 0.2209, 0.6889], ["O", "4b", 0.4024, 0.2194, 0.5189], ["O", "4b", 0.4075, 0.2138, 0.8581], ["F", "2a", 0.0553, 0, 0.1845]], "relaxed_in": "r²SCAN+U (U = 2.3 eV on Co)", "starting_structure": "a calculated one from the Materials Project"}, "ground_state": {"method": "r²SCAN+U", "program": "dft", "energy_above_hull_meV_per_atom": 13, "band_gap_eV": 0.88, "magnetic_order": "antiferromagnetic", "kind_of_order_is_decided_in_this_method": false}, "notes_on_the_results": {"notes": ["The remaining notes are on the crystal's structure and ground state.", "The crystal's relaxation began in space group Amm2 with 29 atoms in the primitive cell, and didn't keep that symmetry.", "Started from a learned potential's guess instead, DFT relaxes the crystal into another form, with space group Cm and 13.76 Å³ per atom, which is 7 meV per atom lower, and which the energy above the hull doesn't count."]}, "run_times": {"this_property": ["HSE06 single point with band energies (58 atoms, 8 k-points, bands at 5 k-points, spin-polarised): 3.8 min on 32 vCPUs (Intel Xeon)."]}}